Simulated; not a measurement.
{"step": "RuO* → Ru* + O*", "face": "Ru(0001)", "about": "Part of a network of reactions for the thermal atomic layer deposition of Ru on itself. The slab was cut from the crystal at rev-vdW-DF2's lattice (a = 2.711, c = 4.276 Å), and is 6.4 Å thick, with its lowest 50% of atoms held. In rev-vdW-DF2's tests of this slab with Cl, CO and an adatom, a finer k-mesh than the energies' moved an energy of adsorption by up to 0.01 eV (0.5%), a wider cell (where the site was the same) by 0.01 eV (0.6%), and more held layers by 0.07 eV (3.3%), where the percentages are of those energies' mean size.", "method": "Plane-wave PAW DFT in our DFT code. rev-vdW-DF2 made the structures and vibrations, from starts that learned potentials proposed, and r²SCAN+rVV10, optB88-vdW and RPBE are single points on those structures. optB88-vdW is close kin to rev-vdW-DF2, so their agreement shows little, and RPBE has no dispersion, so it binds large fragments too weakly. A star marks what is adsorbed. Each fragment is alone in its cell on a clean face, where a film that grows is crowded and rough. Energies are electronic, with no zero-point energy unless they say so. The slab is Ru64, with its lowest 32 atoms held, in a cell of 1.02 nm² by 22.5 Å, with a dipole correction. Its k-mesh is 2×2 shifted for structures and 3×3 shifted for energies, which are extrapolated from a Gaussian smearing of 0.2 eV. Each energy had a search for lower electronic states. rev-vdW-DF2's also tested for a magnet, and the other methods have spin only where it found one. Wavenumbers are with the slab held still, so by the reduced mass the stretch of a bond to one of its atoms is too low, by up to about half where that atom is much the lighter. Reactants and products are each at their lowest found, and apart, from runs that aren't among those timed here. Atoms count as bonded within 1.22 times the sum of their covalent radii plus 0.1 Å, and hollows of different stacking aren't told apart.", "search": "The learned potential PET-MAD began 18 scans and 40 guesses with the bonds half made, and refined the lowest, which it also tried at 24 other places. Another learned potential climbed from 32 copies of the lowest tops. DFT tried 1 of the lowest paths, and a lower one may exist. Moves between sites and conformers are taken to be faster than the step. One calculator jumped between all these structures, which is the likely cause of any warning on its trajectory's energy.", "known_errors": ["Against 15 barriers of small molecules on Ru, Rh, Ir and NiAl, derived from measurements (three are those of functionals that match molecular beams, one of them RPBE), the mean absolute error was 0.41 eV (46% of the mean size) in rev-vdW-DF2, 0.50 (55%) in r²SCAN+rVV10, 0.35 (39%) in optB88-vdW and 0.16 (18%) in RPBE. On average rev-vdW-DF2 put the 7 from the gas 0.56 eV (77%) too low, the 5 splittings on the surface 0.29 eV (31%) too low and the 3 recombinations 0.28 eV (22%) too high. In rev-vdW-DF2, 29 differences between them of over 0.2 eV (0.87 on average) were 58% off, and 86% had the right sign. So rev-vdW-DF2 missed our pass mark (0.2 eV and 25%, with differences under 50% off and 85% right in sign). RPBE met it. Trends between faces are barely tested. No measured case had a halogen, a precursor or a large ligand, or was on Mo or a silicide.", "In all 26 whole reactions that were checked against tabulated enthalpies (of metal halides, carbonyls and RuO₄), all four methods put the way from the gaseous precursor to the film too far uphill, by a mean 1.6 to 1.9 eV a molecule (47% to 57% of the mean size). Their spread doesn't show this error, and how it's shared among the steps is unknown.", "A random 162 steps were searched again on PET-MAD alone, about three times as hard and from another seed. In rev-vdW-DF2 its top was over 0.1 eV lower (about 14% of a typical barrier) in 24, and that much higher in 11. Only 10 of the lower ones were converged saddles that lead to the products, and those were at most 0.5 eV lower.", "As a test of the program alone, VASP made r²SCAN+rVV10 single points on the same structures for 1099 steps of smaller fragments without spin. Its barriers differed from our DFT code's by a mean 0.004 eV (0.6% of their mean size), and by at most 0.03."], "outcome": "The top is a saddle that was converged on DFT's forces, with a negative curvature along its mode. DFT relaxations from its two sides gave the structures before and after it. Those could stop at 0.05 eV/Å, so either may be a shelf and no true minimum.", "top_above_the_reactants_eV": {"rev-vdW-DF2": 0.33, "r²SCAN+rVV10": 0.27, "optB88-vdW": 0.33, "RPBE": 0.66, "range": "0.39 eV, 98% of their mean size (0.06 eV without RPBE)"}, "reaction_energy_eV": {"rev-vdW-DF2": -0.51, "r²SCAN+rVV10": -0.65, "optB88-vdW": -0.51, "RPBE": -0.15, "range": "0.50 eV, 110% of their mean size (0.14 eV without RPBE)", "signs": "agree"}, "rates": {"about": "By transition-state theory, at kT/h over the highest in free energy of the top and the two sides, with no tunnelling, diffusion or count of equivalent paths. Where two fragments meet, a constant is per site, and is to be multiplied by both coverages. The adsorbate's atoms vibrate harmonically on a rigid slab, with imaginary modes and those under 50 cm⁻¹ raised to that, which understates the entropy of what is loosely bound.", "°C": [200, 300, 400], "forward": {"rev-vdW-DF2_zero_point_change_to_the_top_eV": -0.02, "rev-vdW-DF2_prefactor_over_the_top_at_300_°C_per_s": "1.2e+12", "log10_rate_constant_per_s": {"rev-vdW-DF2": [8.8, 9.4, 9.8], "r²SCAN+rVV10": [9.4, 9.8, 10.2], "optB88-vdW": [8.8, 9.4, 9.8], "RPBE": [5.3, 6.5, 7.3], "range": [4.1, 3.3, 2.9], "range_without_RPBE": [0.6, 0.4, 0.4]}}, "backward": {"rev-vdW-DF2_zero_point_change_to_the_top_eV": -0.03, "rev-vdW-DF2_prefactor_over_the_top_at_300_°C_per_s": "7.7e+12", "log10_rate_constant_per_s": {"rev-vdW-DF2": [4.1, 5.7, 6.8], "r²SCAN+rVV10": [3.2, 4.9, 6.2], "optB88-vdW": [4.2, 5.7, 6.8], "RPBE": [4.5, 6.0, 7.1], "range": [1.3, 1.1, 0.9], "range_without_RPBE": [1.0, 0.8, 0.6]}}}, "in_rev-vdW-DF2": {"apart": {"RuO*": "Ru to 3 Ru", "Ru*": "Ru to 3 Ru", "O*": "O to 3 Ru"}, "along_the_path": {"before": {"eV_against_the_top_on_the_structures_mesh": -0.14, "parting_Ru1–O2_Å": 1.99, "bonded": "Ru to 3 Ru; O to 2 Ru"}, "top": {"eV_against_the_top_on_the_structures_mesh": 0.0, "parting_Ru1–O2_Å": 2.35, "bonded": "Ru to 3 Ru; O to 2 Ru"}, "after": {"eV_against_the_top_on_the_structures_mesh": -0.35, "parting_Ru1–O2_Å": 3.1, "bonded": "Ru to 3 Ru; O to 3 Ru"}}, "at_the_top": {"bonds_to_the_slab_Å": {"Ru1–Ru(s)": [2.32, 2.42, 2.46], "O2–Ru(s)": [1.99, 2.04]}, "own_bonds_Å": {"Ru1–O2": 2.35}, "bader_charge_e": -0.72, "bader_charges_e": {"Ru1": 0.15, "O2": -0.88}, "work_function_eV": {"clean": 5.3, "with_it": 4.97}, "d_band_centre_of_the_bonded_atoms_when_clean_eV": -1.46, "largest_move_of_a_slab_atom_Å": 0.18, "wavenumbers_cm-1": "211i 112 126 211 318 489", "structure_Å": "Ru1 0.00 0.00 1.76; O2 -2.33 0.00 1.48; Ru(s) -1.43 -1.03 0.04; Ru(s) 0.02 1.57 0.05; Ru(s) 1.44 -1.00 0.10; Ru(s) -2.71 1.43 0.08"}}, "run_times": ["a search for a fragment's poses with the learned potential PET-MAD (66 atoms): 74 s on 16 vCPUs (AMD EPYC).", "a search for a step's saddles with the learned potential PET-MAD (66 atoms): 208 s on 16 vCPUs (AMD EPYC).", "rev-vdW-DF2 search for a saddle and its ends in our DFT code, with the learned potential PET-MAD choosing the steps (66 atoms): 236 s on 16 vCPUs (AMD EPYC).", "rev-vdW-DF2 relaxation of a slab in our DFT code (64 atoms): 29 s on 16 vCPUs (AMD EPYC).", "rev-vdW-DF2 single point on a slab in our DFT code, with a search for lower electronic states, 3 runs (64 to 66 atoms): 16 to 310 s each on 16 vCPUs (AMD EPYC).", "r²SCAN+rVV10 single point on a slab in our DFT code, with a search for lower electronic states, 2 runs (64 to 66 atoms): 100 to 130 s each on 16 vCPUs (AMD EPYC).", "optB88-vdW single point on a slab in our DFT code, with a search for lower electronic states, 2 runs (64 to 66 atoms): 32 to 46 s each on 16 vCPUs (AMD EPYC).", "RPBE single point on a slab in our DFT code, with a search for lower electronic states, 2 runs (64 to 66 atoms): 24 to 39 s each on 16 vCPUs (AMD EPYC).", "searches for saddles and their ends with a learned potential, and not DFT (66 atoms): 10 s on one shared H100.", "rev-vdW-DF2 force constants of an adsorbate by finite differences in our DFT code (66 atoms): 116 s on 16 vCPUs (AMD EPYC)."]}